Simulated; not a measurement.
{"formula": "YBiOS2", "space_group": "P4/nmm", "property": "orbital make-up of the electronic states", "method": {"name": "r²SCAN+rVV10, with Löwdin's projections of the states", "program": "our DFT code", "known_error": "In our tests on 61 crystals, our DFT code and VASP agreed within 0.05 eV on a centre and 1 point on a share nine times in ten, but another choice of orbitals often changes a share by 10 to 60% of itself, and typically moves a centre by 0.1 eV, or by 0.3 for an early metal's d and 0.7 for a metal's p."}, "notes": ["Our DFT code projects the states on free atoms' orbitals, made orthogonal by Löwdin's method, and our own script averages over energy, so counts and shares are approximate.", "A shell's centre is the mean energy of the middle 80% of its filled states, over all its element's atoms, and its marks are the means around their 10% and 90% points. Its count includes its share of the bonds, so a formally empty shell has one too.", "What a shell has below the lowest energy that is counted, as in the 2s bands of N, O and F, is left out, so its count can be short.", "Energies are from the valence-band top, and states are counted down to −12 eV, or −17 for Bi 6s. A shell may have gaps between its marks, so its centre is a mean and needn't be a level. Weight in a distant band can pull a mark far out, and the centre too.", "The shares of the highest filled and the lowest empty state are means over any states that are degenerate with them. Those within 0.3 eV can differ, since a flatter band nearby can outweigh that state.", "The rest of the states lies in shells that aren't named, such as most elements' outer s, or in no orbital, as between the atoms. Most metals' empty p shells aren't projected on, so their neighbours' counts and shares take in part of that weight.", "The d shell of Y is wide enough to take in part of the neighbours' states, so its weight in the filled states can be too high.", "These states are calculated without spin–orbit coupling, which would split Bi 6p, and could mix or swap the make-up of the band edges.", "The remaining notes are on the crystal's structure and ground state.", "The ground state's two gaps alone don't show whether spin–orbit coupling has inverted the bands.", "Without spin–orbit coupling, the gap in r²SCAN+rVV10 of a compound of Pb, Bi or Po can be far wider than the real one, as it is in PbTe and Bi₂Te₃.", "With spin–orbit coupling a gap in r²SCAN+rVV10 is usually too narrow, unless the bands are inverted, so it needn't be nearer the real one than the gap without."], "values": {"filled_shells": {"Y 4d": {"electrons_per_atom": 1.2, "centre_eV": -3.15, "lower_mark_eV": -4.4, "upper_mark_eV": -1.5}, "Bi 6s": {"electrons_per_atom": 1.9, "centre_eV": -10.36, "lower_mark_eV": -14.1, "upper_mark_eV": -3.1}, "Bi 6p": {"electrons_per_atom": 1.9, "centre_eV": -3.67, "lower_mark_eV": -5.5, "upper_mark_eV": -1.6}, "O 2p": {"electrons_per_atom": 4.9, "centre_eV": -2.81, "lower_mark_eV": -4.1, "upper_mark_eV": -1.5}, "S 3p": {"electrons_per_atom": 4.7, "centre_eV": -2.36, "lower_mark_eV": -4.7, "upper_mark_eV": -0.9}}, "shares_within_0.3_eV_of_the_valence_band_top_percent": {"S 3p": 68, "Bi 6s": 19, "Bi 6p": 8, "O 2p": 1, "Y 4d": 1, "the rest": 3}, "shares_within_0.3_eV_of_the_conduction_band_bottom_percent": {"Bi 6p": 61, "S 3p": 14, "Bi 6s": 1, "O 2p": 1, "Y 4d": 1, "the rest": 22}, "shares_of_the_highest_filled_state_percent": {"S 3p": 72, "Bi 6s": 22, "Bi 6p": 2, "O 2p": 1, "Y 4d": 1, "the rest": 1}, "shares_of_the_lowest_empty_state_percent": {"Bi 6p": 64, "S 3p": 9, "O 2p": 1, "the rest": 26}}, "structure": {"origin_choice": 2, "cell": {"a": 3.903, "c": 13.933}, "sites": [["Y", "2c", 0.25, 0.25, 0.0796], ["Bi", "2c", 0.25, 0.25, 0.6363], ["O", "2a", 0.75, 0.25, 0], ["S", "2c", 0.25, 0.25, 0.3933], ["S", "2c", 0.25, 0.25, 0.8164]], "relaxed_in": "r²SCAN+rVV10", "starting_structure": "a calculated one from the Open Quantum Materials Database"}, "ground_state": {"method": "r²SCAN+rVV10", "program": "our DFT code", "energy_above_hull_meV_per_atom": 56, "magnetic_order": "none"}, "run_times": {"this_property": ["Our DFT code, r²SCAN+rVV10 single point with density of states (10 atoms, 147 k-points, 784-point k-mesh for the density of states): 12 s on 16 vCPUs (AMD EPYC)."]}}